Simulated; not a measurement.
{"formula": "GaSn4Te5", "space_group": "Immm", "property": "plasma frequency and Fermi velocity", "method": {"name": "r²SCAN+rVV10", "program": "The DFT code and BoltzTraP2 26.3.1", "known_error": "In our tests on 28 metals, its plasma frequencies missed the measured ones by 13% in the median and were mostly too high, most of all in the magnets Fe and FeSn, at 1.7 and 2.6 times the measured."}, "notes": ["BoltzTraP2 interpolated the bands from 2186 irreducible k-points. The sums over the Fermi surface are at 300 K, without spin–orbit coupling. The plasma frequency is Drude's, unscreened. All electrons are taken to have one mean free path λ, which isn't calculated. Correlations that make electrons heavier are left out."], "values": {"plasma_frequency_eV": 3.88, "rms_fermi_velocity_1e5_m_per_s": 7.41, "resistivity_times_mean_free_path_1e-16_ohm_m2": 26.0, "lowest_plasma_frequency_eV": 3.83, "highest_plasma_frequency_eV": 3.93, "resistivity_times_mean_free_path_along_best_axis_1e-16_ohm_m2": 25.6, "resistivity_times_mean_free_path_along_worst_axis_1e-16_ohm_m2": 26.4}, "structure": {"cell": {"a": 4.407, "b": 6.23, "c": 22.043}, "sites": [["Ga", "2a", 0, 0, 0], ["Sn", "4i", 0, 0, 0.1954], ["Sn", "4i", 0, 0, 0.4011], ["Te", "2d", 0.5, 0, 0.5], ["Te", "4j", 0.5, 0, 0.0956], ["Te", "4j", 0.5, 0, 0.299]], "relaxed_in": "r²SCAN+rVV10", "starting_structure": "a calculated one from the Alexandria database"}, "ground_state": {"method": "r²SCAN+rVV10", "program": "dft", "energy_above_hull_meV_per_atom": 55, "magnetic_order": "none"}, "notes_on_the_results": {"notes": ["The plasma frequency is 3.93 eV along a, 3.87 along c and 3.83 along b, with a root mean square of 3.88. On their own k-mesh, these sums have 0.32 states per eV and atom at the Fermi level.", "The resistivity times λ is 25.6 × 10⁻¹⁶ Ω m² along a, 26.1 along b and 26.4 along c, with a harmonic mean of 26.0."]}, "run_times": {"this_property": ["r²SCAN+rVV10 single point with band energies, 10 runs (10 atoms, 200 k-points): from 6 s (bands at 59 k-points) to 45 s (bands at 1,093 k-points) on 16 vCPUs, summing to 3.6 min.", "BoltzTraP2, band interpolation and Boltzmann transport, 5 runs (10 atoms): from 6 s (5 bands, 59 irreducible k-points) to 27 s (5 bands, 2,186 irreducible k-points) on 4 vCPUs (Intel Xeon), summing to 53 s.", "Together these used 62 vCPU-minutes."]}}